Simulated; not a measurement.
{"formula": "PdTeS", "space_group": "C2/m", "property": "Bader charges", "method": {"name": "r²SCAN, with Bader's analysis of the density", "program": "our DFT code", "known_error": "In our tests on over 100 crystals, our DFT code's and VASP's mean charges of an element differed by 0.01 e in the median, and by about 0.3 e at most, in perchlorates, where our DFT code's match a calculation with all the electrons."}, "notes": ["A Bader charge is not an oxidation state: in a salt it's usually smaller, and in an alloy it also counts how the atoms share the space.", "Our own script averages the atoms' charges, and gives any maximum of the density on a bond between two like atoms of a non-metal or metalloid to those atoms.", "Electrons between the atoms, as in an electride, count as an atom's unless the density has a maximum there.", "The values leave out spin–orbit coupling."], "values": {"mean_charges_e": {"Pd": 0.08, "Te": 0.18, "S": -0.26}, "mean_basin_volumes_Å3": {"Pd": 17.3, "Te": 28.4, "S": 22.0}}, "structure": {"cell": {"a": 13.05, "b": 3.735, "c": 5.673, "beta": 101.54}, "sites": [["Pd", "4i", 0.1634, 0, 0.2096], ["Te", "4i", 0.1901, 0, 0.7234], ["S", "4i", 0.459, 0, 0.8243]], "relaxed_in": "r²SCAN", "starting_structure": "a calculated one from the Alexandria database"}, "ground_state": {"method": "r²SCAN", "program": "our DFT code", "energy_above_hull_meV_per_atom": 38, "magnetic_order": "none"}, "run_times": {"this_property": ["Our DFT code, r²SCAN single point with Bader charges (6 atoms, 756 k-points): 36 s on 4 vCPUs (AMD EPYC)."]}}